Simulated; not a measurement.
{"formula": "BaPd4CuSb2", "space_group": "R-3m", "property": "orbital make-up of the electronic states", "method": {"name": "r²SCAN, with Löwdin's projections of the states", "program": "our DFT code", "known_error": "In our tests on 61 crystals, our DFT code and VASP agreed within 0.05 eV on a centre and 1 point on a share nine times in ten, but another choice of orbitals often changes a share by 10 to 60% of itself, and typically moves a centre by 0.1 eV, or by 0.3 for an early metal's d and 0.7 for a metal's p."}, "notes": ["Our DFT code projects the states on free atoms' orbitals, made orthogonal by Löwdin's method, and our own script averages over energy, so counts and shares are approximate.", "A shell's centre is the mean energy of the middle 80% of its filled states, over all its element's atoms, and its marks are the means around their 10% and 90% points. Its count includes its share of the bonds, so a formally empty shell has one too.", "Energies are from the Fermi level, and states are counted down to −12 eV, or −17 for Ba 5p, Sb 5s and Sb 5p. A shell may have gaps between its marks, so its centre is a mean and needn't be a level. Weight in a distant band can pull a mark far out, and the centre too.", "Densities of states are of both spins, and are converged to about 5%, except beside narrow peaks and in dips. Those at the Fermi level are averaged over about 0.1 eV, so beside a steep edge they take in its tail.", "The rest of the states lies in shells that aren't named, such as most elements' outer s, or in no orbital, as between the atoms. Most metals' empty p shells aren't projected on, so their neighbours' counts and shares take in part of that weight.", "The empty d shell of Ba is projected on for the shares, and not for the counts.", "The d shell of Ba is wide enough to take in part of the neighbours' states, so its weight at the Fermi level can be too high.", "These states are calculated without spin–orbit coupling, which would split Ba 5p and Sb 5p."], "values": {"filled_shells": {"Ba 5p": {"electrons_per_atom": 6.0, "centre_eV": -13.63, "lower_mark_eV": -13.8, "upper_mark_eV": -13.3}, "Pd 4d": {"electrons_per_atom": 9.4, "centre_eV": -3.07, "lower_mark_eV": -4.8, "upper_mark_eV": -1.4}, "Cu 3d": {"electrons_per_atom": 9.8, "centre_eV": -2.21, "lower_mark_eV": -3.9, "upper_mark_eV": -1.2}, "Sb 5s": {"electrons_per_atom": 1.6, "centre_eV": -9.96, "lower_mark_eV": -10.8, "upper_mark_eV": -4.0}, "Sb 5p": {"electrons_per_atom": 3.6, "centre_eV": -3.6, "lower_mark_eV": -5.8, "upper_mark_eV": -0.4}}, "states_at_the_fermi_level_per_eV_per_atom": 0.6, "mean_states_per_eV_per_atom_in_ranges_from_the_fermi_level": {"−1.5 to 0 eV": 0.73, "−0.3 to 0 eV": 0.67, "0 to 0.3 eV": 0.41, "0 to 1.5 eV": 0.33}, "shares_at_the_fermi_level_percent": {"Pd 4d": 36, "Sb 5p": 35, "Ba 5d": 10, "Cu 3d": 4, "Sb 5s": 3, "the rest": 12}, "states_at_the_fermi_level_per_eV_per_atom_of_its_element": {"Ba 5d": 0.48, "Pd 4d": 0.43, "Cu 3d": 0.2, "Sb 5s": 0.06, "Sb 5p": 0.84}}, "structure": {"cell": {"a": 4.471, "c": 28.703}, "sites": [["Ba", "3a", 0, 0, 0], ["Pd", "6c", 0, 0, 0.141], ["Pd", "6c", 0, 0, 0.413], ["Cu", "3b", 0, 0, 0.5], ["Sb", "6c", 0, 0, 0.2372]], "relaxed_in": "r²SCAN", "starting_structure": "a calculated one from the Alexandria database"}, "ground_state": {"method": "r²SCAN", "program": "our DFT code", "energy_above_hull_meV_per_atom": 101, "magnetic_order": "none"}, "notes_on_the_results": {"notes": ["Within 1.5 eV of the Fermi level the density of states, per eV and atom and averaged over about 0.1 eV, is highest (1.04) at −1.15 eV. Within 1.5 eV of the Fermi level it is lowest (0.21) at the upper end of that range."]}, "run_times": {"this_property": ["Our DFT code, r²SCAN single point with density of states, 2 runs (8 atoms, 9×9×9 k-mesh, 17×17×17 k-mesh for the density of states): 23 to 29 s each on 16 vCPUs.", "Of these, the runs added for the analysis of the shells (methods run: r²SCAN) used 6.1 vCPU-minutes.", "Of these, the runs added for the analysis of the Fermi level (methods run: r²SCAN) used 7.7 vCPU-minutes.", "A calculation may also rest on runs that weren't added for it."]}}